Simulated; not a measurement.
{"formula": "Ta4AlC3", "space_group": "P6_3/mmc", "property": "the elastic constants, and the bulk, shear and Young's moduli", "method": {"name": "small strains, starting from the crystal as relaxed in MS2", "program": "VASP 6.6.1", "run_in": "MS2", "as_run": ["VASP strained the relaxed crystal, in MS2."], "in_general": "The cell is strained slightly along each independent direction, its atoms are relaxed, and the elastic constants are read from the stresses, in the ground state's own method and magnetic order. The moduli are Hill's means for a dense polycrystal at 0 K. They say how a perfect crystal gives at first, and nothing of when it yields or breaks. Our DFT code, VASP or ABINIT gives the forces and stresses, and our own scripts fit the constants to them. Outside our DFT code they also relax the atoms, and they correct VASP's stress for its cutoff.", "caveats": ["Two forms have this group. This is β, with some Ta in trigonal prisms of C, and α is calculated apart."]}, "notes": ["VASP strained the relaxed crystal, in MS2."], "structure": {"cell": {"a": 3.074, "c": 24.555}, "sites": [["Ta", "4f", "1/3", "2/3", 0.0548], ["Ta", "4f", "1/3", "2/3", 0.6594], ["Al", "2c", "1/3", "2/3", 0.25], ["C", "2a", 0, 0, 0], ["C", "4e", 0, 0, 0.1102]], "relaxed_in": "MS2", "starting_structure": "a calculated one from the Materials Project"}, "values": {"bulk_modulus_in_GPa": 255, "shear_modulus_in_GPa": 159, "Young's_modulus_in_GPa": 394}, "notes_on_the_results": {"notes": ["Elastic constants in GPa (atoms relaxed under strains of about 2%, x along a and y in the plane of a and b): C₁₁ = 485, C₁₂ = 142, C₁₃ = 149, C₃₃ = 441, C₄₄ = 151.", "A polycrystal, by Hill's mean: bulk modulus 255 GPa, shear modulus 159 GPa, Young's modulus 394 GPa, Poisson's ratio 0.24."]}, "run_times": {"this_calculation": ["The learned potential PET-OMat, finite-difference Hessian to precondition DFT's relaxation, 4 runs (16 atoms): 9 to 11 s each on 4 vCPUs (AMD EPYC), summing to 40 s.", "VASP, MS2 relaxation in a fixed cell for the elastic constants, 2 runs (16 atoms, 1,083 k-points): 13 min (3 steps) and 19 min (4 steps) on 16 vCPUs.", "VASP, MS2 relaxation in a fixed cell for the elastic constants, 2 runs (16 atoms, 1,083 k-points, 3 steps): 62 to 98 min each on 32 vCPUs (AMD EPYC).", "Together these used 94 vCPU-hours."]}}